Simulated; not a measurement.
{"formula": "MnAl12", "space_group": "Im-3", "property": "dilute substitutional solute", "of": {"solute": "Te"}, "method": {"name": "r²SCAN supercell, relaxed in a fixed cell and corrected for its strain", "program": "dft", "known_error": "In pure non-magnetic metals, plain r²SCAN missed 22 measured heats of solution by 0.13 eV on average and up to 0.5, 32 changes of volume by 0.6 Å³ and up to 3.8, with transition metals' the worst, and 18 bindings with a vacancy by 0.07 eV and up to 0.2, and all three heats at saturation were 0.3 to 0.7 eV too high; no compound was checked; no magnet was checked in this functional."}, "notes": ["One atom of Te took the place of one of Al or Mn in an antiferromagnetic supercell of 52 atoms that repeats every 10.5 Å, and the atoms were relaxed in the fixed cell. Each of two unlike sites was calculated.", "The remaining notes are on the crystal's structure and ground state.", "r²SCAN can give a metal moments that are too large, or that the real one lacks, and can choose the wrong order."], "structure": {"cell": {"a": 7.457}, "sites": [["Mn", "2a", 0, 0, 0], ["Al", "24g", 0, 0.1868, 0.3042]], "relaxed_in": "r²SCAN", "starting_structure": "a calculated one from the Materials Project"}, "values": {"replaces": "Al", "heat_of_solution_from_its_element_eV": 1.31, "chemical_potential_of_the_replaced_atom_for_that_heat_from_its_element_eV": 0.0, "heat_of_solution_at_saturation_eV": 2.25, "change_of_volume_Å3_per_solute_atom": 13.1}, "ground_state": {"method": "r²SCAN", "program": "dft", "energy_above_hull_meV_per_atom": 3, "magnetic_order": "antiferromagnetic"}, "notes_on_the_results": {"notes": ["Its heat of solution on Al is 1.31 eV, counted from trigonal Te (space group P3_121). That is for the growth of the host that favours the solute most, with a chemical potential, counted from the element at 0 K, of 0.00 eV for Al, in equilibrium with elemental Al. The heat would be 4.04 eV on Mn, in the growth that favours each. At saturation the heat on Al is 2.25 eV, with chemical potentials, counted from the elements at 0 K, of −0.95 eV for Te and 0.00 eV for Al, in equilibrium with elemental Al and solid AlTe (structure by analogy). That heat depends on how stable solid AlTe really is, for which only a predicted structure was used. The higher the heat at saturation, the less dissolves.", "With the Te on Al, relaxing moves the nearest atoms: 1 Mn by 0.03 Å inwards; 10 Al by 0.11 Å outwards on average. The Te ends 0.15 Å off the site, and as nearest neighbours has 1 Mn at 2.76 Å and 10 Al at 2.82 to 2.98 Å. By the cell's stress and the host's bulk modulus, each atom of Te would swell the crystal by 13.1 Å³, or 82% of a mean atom's volume. For the fixed cell's strain, 0.04 eV has been taken off its energy there. For a large misfit, larger cells changed the heats by up to 0.2 eV in our three tests, and may change them by more. The Te itself has next to no moment. The cell has a net moment of 0.23 μB.", "On Mn the Te would change the volume by +29.1 Å³, and has 12 Al at 2.90 Å.", "No site between the atoms was calculated. Each cell was relaxed again after the Te had been pushed 0.3 Å off its place, so that no symmetry could hold it. That gained no more than 0.02 eV. A lower form may still have been missed. Zero-point motion and the entropy of vibrations are left out."]}, "run_times": {"this_property": ["Choice of a supercell: 2 s on 16 vCPUs (AMD EPYC).", "r²SCAN single point (26 atoms, 432 k-points, spin-polarised): 8 s on 16 vCPUs (AMD EPYC).", "r²SCAN single point, 4 runs (spin-polarised): from 10 s (26 atoms, 432 k-points) to 4.4 min (52 atoms, 6×6×6 k-mesh) on 16 vCPUs (AMD EPYC), summing to 5.6 min.", "r²SCAN relaxation in a fixed cell, 6 runs (52 atoms, 3×3×3 k-mesh, spin-polarised): from 18 s (4 steps) to 82 s (5 steps) on 16 vCPUs (AMD EPYC), summing to 5.3 min.", "Together these used 2.9 vCPU-hours.", "Its runs, timed or not, include those on the perfect crystal, but not any shared ones behind its elements' energies and its competing phases."]}}